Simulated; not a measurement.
{"material": "amorphous Ge₂₆Se₅₆Te₁₈", "nominal_atomic_percent": {"Ge": 26.0, "Se": 56.0, "Te": 18.0}, "how_its_cells_were_made": "A learned potential (a NEP) cooled 6 melts of about 100 atoms (starting temperature 1200 K) at 0.7 K/ps, under 0.3 GPa, and another, PET-MAD, annealed them. VASP, in r²SCAN+rVV10 without spin, then relaxed each glass's atoms and volume at 0 K. The melts were cooled under a load, which was chosen to bring six trial glasses near their measured densities. So fast a quench leaves more disorder than a real glass has, and the composition may really crystallise or unmix.", "cells": 6, "density": {"method": "The volume that VASP's r²SCAN+rVV10 gave after the learned potential's quench.", "known_error": "It was about 4% under the measured density in 32 chalcogenide glasses and films.", "g_per_cm3": 4.45}, "thermal_conductivity": {"method": "Calculated by the harmonic theory of Allen and Feldman, in r²SCAN+rVV10 without spin, by our plane-wave PAW DFT code. That relaxed each cell's atoms again at its volume, to 0.003 eV/Å, and found its force constants by perturbation theory, at 300 eV and Γ. They were interpolated to 4×4×4 wavevectors, with the long-ranged forces of the Born charges. A mode's diffusivity sums its couplings to the others by the heat flux, and we gave that sum's delta function a Gaussian's standard deviation of 0.36 to 0.37 meV, which is four spacings of the lower half of the modes. The modes have Bose–Einstein statistics, and the structure is frozen at every temperature. Anharmonicity, the long free paths of sound waves, any electrons' heat and a film's interfaces are left out.", "known_error": "It usually reads low, and it failed its check on changes. For about 35 chalcogenide glasses and films at room temperature, it gave a median of about 0.75 of the measured value, and 0.6 to 1.15 for eight in ten. Most bulk selenides read about 0.7, as did Ge₂Sb₂Te₅, the best-measured film, while one laboratory's films and two Te-rich glasses mostly read high. It followed the changes among bulk Ge–Ga–Se glasses, but among like tellurides it did worse than assuming none. Other temperatures are unchecked, and many such glasses soften or crystallise below 600 K.", "numerical_tests": "In tests on about ten chalcogenide cells, another k-point moved the value at 300 K by up to 4%, and the recommended 500 eV by about 1% at most. Leaving out the Born charges' forces lowered it by 2 to 6%. VASP's force constants, with our own sum, gave 7% more in one cell. Twice the atoms moved GeSe₂'s by −1 ± 3%.", "cautions": ["Some of these results are doubtful; see the notes after them."], "at_300_k_w_per_m_k": 0.128, "its_standard_error_over_the_cells": 0.003, "by_cell_at_300_k_w_per_m_k": {"1": 0.127, "2": 0.128, "3": 0.12, "4": 0.135, "5": 0.137, "6": 0.122}, "thermal_diffusivity_at_300_k_mm2_per_s": 0.105, "by_temperature_w_per_m_k": {"100 K": 0.116, "150 K": 0.123, "200 K": 0.126, "250 K": 0.127, "300 K": 0.128, "400 K": 0.129, "500 K": 0.129, "600 K": 0.13}, "notes_on_the_results": {"cautions": ["In cells 1 and 5, some interpolated modes away from Γ are imaginary, and are left out."]}}, "minimum_thermal_conductivity": {"method": "Cahill and Pohl's formula, for comparison, with the speeds of sound from Voigt's averages of VASP's r²SCAN+rVV10 elastic constants. For those a learned potential proposed how the ions follow a strain.", "known_error": "It reads high. For about 35 chalcogenides, the value at 300 K was a median 1.3 times the measured one, and 1.1 to 2.1 for eight in ten. Such cells' Young's moduli average about 14% under the measured ones, so the speeds are probably a little low.", "longitudinal_and_transverse_speeds_km_per_s": [2.1, 1.14], "at_300_k_w_per_m_k": 0.24, "at_high_temperature_w_per_m_k": 0.24}, "thermodynamics": {"method": "Our harmonic sums over the same r²SCAN+rVV10 modes of our DFT code, at constant volume.", "known_error": "They weren't checked against measurements. They leave out anharmonicity, expansion, the glass transition and the configurational entropy.", "heat_capacity_j_per_g_k": {"100 K": 0.203, "150 K": 0.24, "200 K": 0.259, "250 K": 0.269, "300 K": 0.275, "400 K": 0.281, "500 K": 0.284, "600 K": 0.286}, "vibrational_entropy_at_300_k_j_per_k_and_mole_of_atoms": 42.1, "zero_point_energy_mev_per_atom": 26.3}, "vibrations": {"method": "Our sums over the same harmonic r²SCAN+rVV10 modes and Allen–Feldman diffusivities of our DFT code, with the cells pooled. A participation ratio is 1 where all atoms share a mode's energy equally.", "known_error": "They weren't checked against measurements. In four cells of various glasses, VASP's wavenumbers agreed within about 5 cm⁻¹ (root mean square). So small a cell describes the lowest band poorly, and overstates a localised mode's participation ratio.", "columns": ["per cent of the modes", "their mean diffusivity in mm²/s", "per cent of the conductivity at 300 K", "their mean participation ratio at Γ", "per cent of the infrared intensity at Γ, by the Born charges of every cell"], "by_wavenumber_per_cm": {"0 to 20": [3.1, 0.425, 13.4, 0.38, 0.2], "20 to 40": [9.4, 0.267, 25.1, 0.41, 0.8], "40 to 60": [11.0, 0.188, 20.8, 0.43, 1.6], "60 to 80": [11.8, 0.139, 16.4, 0.43, 2.4], "80 to 100": [11.0, 0.094, 10.3, 0.41, 3.7], "100 to 120": [6.8, 0.068, 4.6, 0.33, 2.7], "120 to 140": [4.3, 0.036, 1.5, 0.2, 2.0], "140 to 160": [2.1, 0.011, 0.2, 0.11, 2.3], "160 to 180": [4.0, 0.013, 0.5, 0.1, 3.5], "180 to 200": [4.8, 0.013, 0.6, 0.1, 4.1], "200 to 220": [5.0, 0.013, 0.6, 0.09, 5.8], "220 to 240": [5.4, 0.01, 0.5, 0.08, 10.5], "240 to 260": [5.3, 0.032, 1.5, 0.14, 26.3], "260 to 280": [5.6, 0.04, 2.0, 0.15, 14.9], "280 to 300": [5.5, 0.028, 1.4, 0.14, 10.6], "300 to 320": [4.3, 0.02, 0.7, 0.11, 7.8], "320 to 340": [0.5, 0.006, 0.0, 0.06, 0.7], "340 to 360": [0.1, 0.0, 0.0, 0.02, 0.1]}}, "dielectric_response": {"method": "Perturbation theory in r²SCAN+rVV10 by our DFT code, on one shifted k-point, with the ions' part from the harmonic modes at Γ. One soft mode can dominate that part in a cell, so these are medians over every cell.", "known_error": "These weren't checked against measurements, and defect levels in a quenched cell's gap can inflate them. In 99 chalcogenide cells the electronic constant was a median 6% above that of a method in VASP, and the static one 9%. In cell 2, the program warned that the k-points may be too few for this response.", "electronic_dielectric_constant": 8.04, "static_dielectric_constant": 11.4, "mean_born_charges_e": {"Ge": 2.39, "Se": -1.15, "Te": 0.11}}, "run_times": ["r²SCAN+rVV10 relaxation, perturbation theory with a field and Allen–Feldman sums in our DFT code, 6 runs (100 atoms): 1,190 to 2,657 s each on 16 vCPUs (AMD EPYC)."]}